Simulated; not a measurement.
{"formula": "MgZnTe2", "space_group": "I-42d", "property": "point defect", "of": {"defect": "Zn vacancy"}, "method": {"name": "HSE06 supercell at one k-point, with the atoms held where r²SCAN+rVV10 left them after a search in PBEsol, and corrected for its size", "program": "VASP 6.6.1, with our DFT code for the band gap and the permittivities, and pydefect 0.10.1 for the correction", "known_error": "This sort of defect wasn't checked systematically, but donors' levels deeper than 0.1 eV were 0.3 eV from measured ones on average, and anion vacancies' 0.5 eV; it binds localised holes less deeply than our study in r²SCAN, by up to 2 eV in the widest gaps."}, "notes": ["Charges from +4 to −2 were calculated, in a supercell of 48 atoms whose images lie 11.7 Å apart. There, at one mean-value k-point, away from Γ, VASP relaxed 31 defect structures with PBEsol, and then, with r²SCAN+rVV10, the best at each charge that the defect held. A relaxation stops, often at its first step in the second functional, once it is predicted to gain under 4 meV more in the first or 8 meV in the second, and that gain is counted. One that runs out of steps may have up to 50 meV left. The size correction (after Kumagai and Oba) uses a static permittivity of 8.6 to 8.7 by axis.", "At a charge of 0 or above, the vacancy's holes can bond the anions around it in many ways. So further starting structures brought those anions together, or moved one towards the empty site. The most promising new structures, if any, were also relaxed in r²SCAN+rVV10, and count where it finds them clearly lower. A still lower one isn't ruled out.", "The remaining notes are on the crystal's structure and ground state.", "The gap in r²SCAN+rVV10 is typically 20 to 30% too narrow, by our tests.", "With spin–orbit coupling a gap in r²SCAN+rVV10 is usually too narrow, so it needn't be nearer the real one than the gap without."], "caution": "Some of these results are doubtful; see the notes after them.", "structure": {"cell": {"a": 6.289, "c": 12.42}, "sites": [["Mg", "4a", 0, 0, 0], ["Zn", "4b", 0, 0, 0.5], ["Te", "8d", 0.2686, 0.25, 0.125]], "relaxed_in": "r²SCAN+rVV10", "starting_structure": "a calculated one from the Alexandria database"}, "values": {"host_band_gap_eV": 2.79, "stable_charges": [0, -1, -2], "further_charges_may_be_stable": true, "transition_levels": [{"charges": "0/-1", "above_valence_band_eV": null, "below_conduction_band_eV": null}, {"charges": "-1/-2", "above_valence_band_eV": 0.9, "below_conduction_band_eV": 1.89}]}, "ground_state": {"method": "r²SCAN+rVV10", "program": "our DFT code", "energy_above_hull_meV_per_atom": 16, "magnetic_order": "none"}, "notes_on_the_results": {"notes": ["VASP then ran HSE06 on three of the defect's structures and on the perfect cell, with the atoms held. Those are the states that were stable in r²SCAN or might become so, and the hybrid hasn't tested any other charge. The valence-band top is the perfect cell's highest level, moved by r²SCAN's step from its k-point to the true top, and the gap of 2.8 eV is HSE06's by our DFT code. These values leave out spin–orbit coupling, which narrows the ground state's gap by 0.26 eV.", "As the Fermi level rises through the gap, the defect's charge goes from 0 to −1, then −2. (0/−1) isn't settled: at a charge of 0, a further hole may well be held like the one before it, but this method can't show by how much. (−1/−2) lies 0.90 eV above the valence-band top and 1.89 eV below the conduction-band bottom. It isn't known whether the defect can turn positive.", "Counting from the valence-band top, the study from r²SCAN+rVV10's energies, in the same gap, has (0/−1) not settled; (−1/−2) at 1.14 eV. That study's energy at a charge of −1 isn't plain r²SCAN's, whose self-interaction tends to spread a carrier. The trapped hole's energy is taken from its orbital, as calculated in the same structure without that carrier.", "At a charge of −2, its 4 nearest Te (at first 2.65 Å away) move about 0.1 Å inwards. At a charge of −1, with one unpaired electron and 60% of the atoms' spin on two Te, its 4 nearest Te (at first 2.65 Å away) move about 0.15 Å inwards.", "With self-interaction taken out, the study in r²SCAN traps a hole 1.14 eV from the valence-band top, at a charge of −1. Methods can differ by half an eV or more on such a carrier, even on one structure.", "HSE06 often makes so wide a gap too narrow, by a few tenths of an eV or, in the widest, by over 2 eV, so levels may lie further from one edge or both than is given, and one just inside the true gap may be missed."]}, "run_times": {"this_property": ["Our DFT code, r²SCAN single point, 2 runs (8 atoms): 8 s (36 k-points) and 10 s (147 k-points) on 4 vCPUs (AMD EPYC).", "Our DFT code, r²SCAN single point with band energies, 3 runs (8 atoms): from 8 s (36 k-points, bands at 3 k-points) to 14 s (36 k-points, bands at 39 k-points) on 4 vCPUs (AMD EPYC), summing to 34 s.", "Our DFT code, HSE06 single point with band energies (8 atoms, 75 k-points, bands at 3 k-points): 77 s on 16 vCPUs (AMD EPYC).", "Our DFT code, r²SCAN DFPT Γ-point phonons, permittivity and Born charges with their ground state (8 atoms, 75 k-points, further k-points of its own for the field's response): 46 s on 16 vCPUs (AMD EPYC).", "pydefect, finite-size charge corrections, 43 runs: 2 to 4 s each on 4 vCPUs, summing to 1.7 min.", "Its runs, timed or not, include those on the perfect crystal, and the semilocal search for the defect's structures."]}}